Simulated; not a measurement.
{"material": "TiN(001) on AlF₃(11−20) (rhombohedral trifluoride structure)", "family": "metal films on oxides and halides", "design": {"metal": "TiN(001)", "substrate": "AlF3(11-20)"}, "interface": "TiN(001) on AlF₃(11−20) (rhombohedral trifluoride structure)", "metal_structure": "rock salt", "model": "A clean film on a clean face, at 0 K. It is strained to a common cell with at least six of its atoms to a layer, and never to a smaller one or a multiple of that, even where the two lattices match, so it usually meets the face at many different sites. The work of adhesion is the work to part them, or twice the metal's surface energy if that is less. The contact angle follows from it by the Young–Dupré equation.", "method": "r²SCAN+rVV10 with PAW at 450 eV, in the DFT code. The learned potential PET-MAD searched for the face's reconstruction and the film's placing, and DFT relaxed the lowest that it found, with the ceramic's lower half held and the film's outer layers rigid. There is no dipole correction. Each material's crystal and surface energy, and an insulator's band edges, were calculated once beforehand, and aren't among this design's timed runs.", "check_against_measurements": {"summary": "The work of adhesion was compared with published wetting, mostly read at second hand (Harding 1970, Ogino 1973, Li 1992, Gladkikh 2015, and others). Nearly all is of liquid drops, whose works were divided by 0.78, the median ratio of the liquids' measured tensions to the calculated surface energies. On 46 pairs, changes were 0.73 J/m² off, against 0.84 for predicting none, but changes of substrate alone were no better than predicting none, and Fe, Co and Ni on silica came out about 1 J/m² too low. So the least change is supported only for a change of metal. A single contact angle, fitted to all pairs, does better, at 0.60. Pairs that reacted in the laboratory were left out, though some are allowed here, such as Ti on MgO. The angle was not scored, and the height and the barrier are unchecked. Three pairs that were found later, on Y₂O₃ and BaTiO₃, were missed by 0.4 to 0.6 J/m², and leave those figures nearly as they are. Only 16 of the listed crystals were compared, so the rest are unchecked, as are films of Sb, Bi and compounds.", "properties": {"work of adhesion": {"bar": "missed, with an error in a change of 0.73 J/m² where at most 0.45 was allowed, and 73% of signs right where 80% were needed", "least_change_taken_as_resolved": "0.8 J/m²"}}, "failed": {"a work of adhesion's change between two substrates": "an error in a change of 0.68 J/m², against a bar of 0.45 and 0.60 for predicting no change"}}, "warnings": ["The film is perfectly ordered, and none of its elements is let gather at a face. Its contact angle is only formal."], "work_of_adhesion_J_per_m2": 0.52, "work_to_part_J_per_m2": 0.52, "work_to_part_before_sides_relax_J_per_m2": 1.46, "work_to_part_by_PET_MAD_J_per_m2": 0.42, "given_back_as_sides_relax_J_per_m2": {"film": 0.12, "ceramic": 0.82}, "contact_angle_degrees": 135, "metal_surface_energy_J_per_m2": 1.78, "ceramic_surface_energy_mean_of_both_faces_J_per_m2": 1.27, "first_layer_above_highest_ceramic_atom_angstrom": 2.07, "first_layer_to_nearest_ceramic_atom": {"N–F": {"least_angstrom": 2.67, "mean_angstrom": 2.85, "film_atoms": 12, "film_atoms_near_the_least": 11, "near_means_within_angstrom": 0.35}, "N–Al": {"least_angstrom": 2.93, "mean_angstrom": 3.84, "film_atoms": 12, "film_atoms_near_the_least": 1, "near_means_within_angstrom": 0.35}, "Ti–F": {"least_angstrom": 2.1, "mean_angstrom": 2.88, "film_atoms": 12, "film_atoms_near_the_least": 4, "near_means_within_angstrom": 0.35}, "Ti–Al": {"least_angstrom": 2.85, "mean_angstrom": 3.9, "film_atoms": 12, "film_atoms_near_the_least": 1, "near_means_within_angstrom": 0.35}}, "in_the_top_angstrom_of_a_cell_of_the_bare_face": "3 F", "area_angstrom2": 103.9, "film_principal_strains": [-0.0145, -0.0158], "angle_as_laid_between_film_shortest_in_plane_bond_and_face_shortest_repeat_degrees": 33.7, "k_mesh": [3, 2, 1], "electron_barrier_with_HSE06_edges_eV": 1.72, "ceramic_HSE06_gap_on_its_mesh_eV": 10.71, "barrier_range_over_the_middle_atoms_eV": 3.73, "barrier_definition": "The bulk's HSE06 conduction edge, lined up on the electrostatic potential at the slab's middle atoms, less the slab's r²SCAN+rVV10 Fermi level. The range is the span of those atoms' line-ups. That span is between single sites of a thin, relaxed slab, and isn't the mean's error. In 173 test designs the innermost atoms alone moved the mean by at most about 0.25 eV.", "bulk_HSE06_and_r2SCAN_edges_seconds_on_16_CPUs": 45, "crystals": ["AlF₃ is indexed in R-3c, with a = 4.802 Å, c = 12.491 Å, as DFT relaxed it. It started from the Crystallography Open Database's entry 1000467, which PET-MAD relaxed first."], "structure_relaxed_by_PET_MAD": {"cell_angstrom": [[-6.65, 4.994, 0.0], [-7.501, -9.988, 0.0], [0.0, 0.0, 29.647]], "elements": ["F", "F", "F", "F", "F", "F", "F", "F", "F", "Al", "Al", "Al", "Al", "Al", "Al", "F", "F", "F", "F", "F", "F", "F", "F", "F", "F", "F", "F", "F", "F", "F", "F", "F", "F", "Al", "Al", "Al", "Al", "Al", "Al", "F", "F", "F", "F", "F", "F", "F", "F", "F", "F", "F", "F", "F", "F", "F", "F", "F", "F", "Al", "Al", "Al", "Al", "Al", "Al", "F", "F", "F", "F", "F", "F", "F", "F", "F", "F", "F", "F", "F", "F", "F", "F", "F", "F", "Al", "Al", "Al", "Al", "Al", "Al", "F", "F", "F", "F", "F", "F", "F", "F", "F", "Ti", "Ti", "Ti", "Ti", "Ti", "Ti", "Ti", "Ti", "Ti", "Ti", "Ti", "Ti", "N", "N", "N", "N", "N", "N", "N", "N", "N", "N", "N", "N", "Ti", "Ti", "Ti", "Ti", "Ti", "Ti", "Ti", "Ti", "Ti", "Ti", "Ti", "Ti", "N", "N", "N", "N", "N", "N", "N", "N", "N", "N", "N", "N", "Ti", "Ti", "Ti", "Ti", "Ti", "Ti", "Ti", "Ti", "Ti", "Ti", "Ti", "Ti", "N", "N", "N", "N", "N", "N", "N", "N", "N", "N", "N", "N", "Ti", "Ti", "Ti", "Ti", "Ti", "Ti", "Ti", "Ti", "Ti", "Ti", "Ti", "Ti", "N", "N", "N", "N", "N", "N", "N", "N", "N", "N", "N", "N"], "positions_angstrom": [[-11.154, -4.122, 5.5], [-3.936, 0.872, 5.5], [-4.22, -4.122, 5.5], [-6.75, -5.866, 5.5], [-6.182, 4.122, 5.5], [-6.466, -0.872, 5.5], [-8.952, -4.994, 6.392], [-1.734, 0.0, 6.392], [-8.668, 0.0, 6.392], [-7.205, -5.051, 6.85], [-6.637, 4.937, 6.85], [-6.921, -0.057, 6.85], [-10.698, -4.937, 6.85], [-3.481, 0.057, 6.85], [-3.765, -4.937, 6.85], [-12.418, -4.995, 7.476], [-5.201, -0.0, 7.476], [-5.485, -4.995, 7.476], [-7.426, -3.464, 7.646], [-7.709, -8.458, 7.646], [-7.142, 1.531, 7.646], [-10.193, -1.53, 7.646], [-10.477, -6.525, 7.646], [-3.259, -1.53, 7.646], [-7.367, -1.031, 8.249], [-7.651, -6.025, 8.249], [-7.084, 3.963, 8.249], [-10.252, -3.963, 8.248], [-3.035, 1.031, 8.248], [-3.318, -3.963, 8.248], [-5.626, -7.491, 8.707], [-5.059, 2.497, 8.707], [-5.342, -2.497, 8.707], [-10.549, -2.469, 9.167], [-10.833, -7.464, 9.167], [-3.616, -2.469, 9.167], [-7.069, -2.525, 9.167], [-7.353, -7.519, 9.167], [-6.786, 2.47, 9.167], [-8.809, -2.497, 9.636], [-9.093, -7.491, 9.636], [-1.876, -2.497, 9.636], [-7.094, -8.992, 10.129], [-6.526, 0.996, 10.129], [-6.81, -3.998, 10.129], [-10.808, -0.996, 10.129], [-11.092, -5.99, 10.129], [-3.874, -0.996, 10.129], [-10.932, -3.441, 10.68], [-3.715, 1.537, 10.673], [-3.993, -3.448, 10.691], [-6.982, -6.538, 10.692], [-6.408, 3.455, 10.672], [-6.686, -1.554, 10.676], [-8.928, -4.932, 11.137], [-1.733, 0.003, 11.185], [-8.684, -0.045, 11.118], [-7.195, -5.003, 11.557], [-6.629, 4.97, 11.562], [-6.937, -0.018, 11.516], [-10.68, -4.979, 11.518], [-3.489, 0.022, 11.563], [-3.762, -4.979, 11.555], [-12.403, -4.998, 12.047], [-5.217, -0.009, 12.054], [-5.476, -5.004, 12.068], [-7.385, -3.51, 12.568], [-7.755, -8.52, 12.576], [-7.297, 1.507, 12.415], [-10.169, -1.468, 12.579], [-10.304, -6.504, 12.418], [-3.208, -1.466, 12.578], [-7.293, -0.862, 13.103], [-7.596, -5.913, 13.168], [-6.974, 4.052, 13.156], [-10.349, -4.14, 13.109], [-3.137, 0.943, 13.151], [-3.368, -4.059, 13.16], [-12.276, -2.446, 13.441], [-5.051, 2.497, 13.158], [-5.323, -2.545, 13.503], [-10.537, -2.594, 13.883], [-10.86, -7.402, 13.795], [-3.55, -2.483, 13.956], [-7.068, -2.391, 13.9], [-7.393, -7.492, 13.938], [-6.74, 2.406, 13.789], [-8.795, -2.562, 14.241], [-9.151, -7.516, 14.44], [-8.448, 2.502, 14.424], [-10.801, -2.487, 15.536], [-11.372, -6.381, 15.025], [-3.989, -1.833, 15.453], [-6.909, -8.067, 15.446], [-6.239, 1.392, 15.029], [-6.801, -2.323, 15.562], [-1.42, -1.375, 17.903], [-4.758, 1.12, 17.897], [-4.314, -1.792, 17.804], [-3.926, -4.713, 17.906], [-7.66, 0.707, 17.891], [-7.238, -2.214, 17.793], [-6.846, -5.119, 17.906], [-6.46, -8.041, 17.814], [-10.191, -2.623, 17.804], [-9.758, -5.543, 17.892], [-1.849, 1.53, 17.901], [-5.159, 4.028, 17.894], [-6.412, 2.374, 17.738], [-3.083, -0.119, 17.706], [-2.661, -3.05, 17.719], [-8.915, -0.957, 17.685], [-5.992, -0.537, 17.724], [-5.572, -3.473, 17.732], [-5.2, -6.355, 17.752], [-11.428, -4.297, 17.717], [-8.509, -3.876, 17.68], [-8.108, -6.779, 17.722], [-0.184, 0.278, 17.72], [-3.503, 2.779, 17.743], [-0.175, 0.294, 19.92], [-3.504, 2.784, 19.93], [-3.098, -0.14, 19.92], [-2.683, -3.041, 19.92], [-6.418, 2.366, 19.93], [-6.002, -0.565, 19.907], [-5.592, -3.444, 19.914], [-5.184, -6.385, 19.918], [-8.912, -0.981, 19.901], [-8.513, -3.855, 19.901], [-8.094, -6.79, 19.922], [-11.423, -4.275, 19.906], [-1.427, -1.377, 19.898], [-4.754, 1.114, 19.893], [-4.337, -1.797, 19.872], [-3.927, -4.712, 19.898], [-7.666, 0.695, 19.887], [-7.252, -2.213, 19.868], [-6.845, -5.118, 19.898], [-6.435, -8.036, 19.875], [-10.17, -2.625, 19.869], [-9.755, -5.532, 19.89], [-1.844, 1.531, 19.897], [-5.165, 4.035, 19.893], [-1.428, -1.378, 22.034], [-4.754, 1.119, 22.034], [-4.341, -1.794, 22.034], [-3.929, -4.707, 22.034], [-7.666, 0.703, 22.034], [-7.254, -2.21, 22.034], [-6.842, -5.123, 22.034], [-6.429, -8.036, 22.034], [-10.167, -2.626, 22.034], [-9.754, -5.539, 22.034], [-1.841, 1.536, 22.034], [-5.166, 4.033, 22.034], [-6.416, 2.368, 22.034], [-3.091, -0.129, 22.034], [-2.679, -3.042, 22.034], [-8.916, -0.962, 22.034], [-6.004, -0.545, 22.034], [-5.591, -3.458, 22.034], [-5.179, -6.372, 22.034], [-11.417, -4.291, 22.034], [-8.504, -3.875, 22.034], [-8.092, -6.788, 22.034], [-0.178, 0.287, 22.034], [-3.503, 2.784, 22.034], [-0.178, 0.287, 24.147], [-3.503, 2.784, 24.147], [-3.091, -0.129, 24.147], [-2.679, -3.042, 24.147], [-6.416, 2.368, 24.147], [-6.004, -0.545, 24.147], [-5.591, -3.459, 24.147], [-5.179, -6.372, 24.147], [-8.916, -0.962, 24.147], [-8.504, -3.875, 24.147], [-8.092, -6.788, 24.147], [-11.417, -4.291, 24.147], [-1.428, -1.378, 24.147], [-4.754, 1.119, 24.147], [-4.341, -1.794, 24.147], [-3.929, -4.707, 24.147], [-7.666, 0.703, 24.147], [-7.254, -2.21, 24.147], [-6.842, -5.123, 24.147], [-6.429, -8.036, 24.147], [-10.167, -2.626, 24.147], [-9.754, -5.539, 24.147], [-1.841, 1.536, 24.147], [-5.166, 4.033, 24.147]]}, "structure_relaxed_by_DFT": {"cell_angstrom": [[-6.65, 4.994, 0.0], [-7.501, -9.988, 0.0], [0.0, 0.0, 29.647]], "elements": ["F", "F", "F", "F", "F", "F", "F", "F", "F", "Al", "Al", "Al", "Al", "Al", "Al", "F", "F", "F", "F", "F", "F", "F", "F", "F", "F", "F", "F", "F", "F", "F", "F", "F", "F", "Al", "Al", "Al", "Al", "Al", "Al", "F", "F", "F", "F", "F", "F", "F", "F", "F", "F", "F", "F", "F", "F", "F", "F", "F", "F", "Al", "Al", "Al", "Al", "Al", "Al", "F", "F", "F", "F", "F", "F", "F", "F", "F", "F", "F", "F", "F", "F", "F", "F", "F", "F", "Al", "Al", "Al", "Al", "Al", "Al", "F", "F", "F", "F", "F", "F", "F", "F", "F", "Ti", "Ti", "Ti", "Ti", "Ti", "Ti", "Ti", "Ti", "Ti", "Ti", "Ti", "Ti", "N", "N", "N", "N", "N", "N", "N", "N", "N", "N", "N", "N", "Ti", "Ti", "Ti", "Ti", "Ti", "Ti", "Ti", "Ti", "Ti", "Ti", "Ti", "Ti", "N", "N", "N", "N", "N", "N", "N", "N", "N", "N", "N", "N", "Ti", "Ti", "Ti", "Ti", "Ti", "Ti", "Ti", "Ti", "Ti", "Ti", "Ti", "Ti", "N", "N", "N", "N", "N", "N", "N", "N", "N", "N", "N", "N", "Ti", "Ti", "Ti", "Ti", "Ti", "Ti", "Ti", "Ti", "Ti", "Ti", "Ti", "Ti", "N", "N", "N", "N", "N", "N", "N", "N", "N", "N", "N", "N"], "positions_angstrom": [[-11.154, -4.122, 5.5], [-3.936, 0.872, 5.5], [-4.22, -4.122, 5.5], [-6.75, -5.866, 5.5], [-6.182, 4.122, 5.5], [-6.466, -0.872, 5.5], [-8.952, -4.994, 6.392], [-1.734, 0.0, 6.392], [-8.668, 0.0, 6.392], [-7.205, -5.051, 6.85], [-6.637, 4.937, 6.85], [-6.921, -0.057, 6.85], [-10.698, -4.937, 6.85], [-3.481, 0.057, 6.85], [-3.765, -4.937, 6.85], [-12.418, -4.995, 7.476], [-5.201, -0.0, 7.476], [-5.485, -4.995, 7.476], [-7.426, -3.464, 7.646], [-7.709, -8.458, 7.646], [-7.142, 1.531, 7.646], [-10.193, -1.53, 7.646], [-10.477, -6.525, 7.646], [-3.259, -1.53, 7.646], [-7.367, -1.031, 8.249], [-7.651, -6.025, 8.249], [-7.084, 3.963, 8.249], [-10.252, -3.963, 8.248], [-3.035, 1.031, 8.248], [-3.318, -3.963, 8.248], [-5.626, -7.491, 8.707], [-5.059, 2.497, 8.707], [-5.342, -2.497, 8.707], [-10.549, -2.469, 9.167], [-10.833, -7.464, 9.167], [-3.616, -2.469, 9.167], [-7.069, -2.525, 9.167], [-7.353, -7.519, 9.167], [-6.786, 2.47, 9.167], [-8.809, -2.497, 9.636], [-9.093, -7.491, 9.636], [-1.876, -2.497, 9.636], [-7.094, -8.992, 10.129], [-6.526, 0.996, 10.129], [-6.81, -3.998, 10.129], [-10.808, -0.996, 10.129], [-11.092, -5.99, 10.129], [-3.874, -0.996, 10.129], [-10.935, -3.484, 10.627], [-3.695, 1.496, 10.634], [-4.018, -3.482, 10.613], [-6.993, -6.517, 10.655], [-6.407, 3.46, 10.632], [-6.68, -1.514, 10.612], [-8.939, -4.982, 11.128], [-1.721, 0.035, 11.182], [-8.668, -0.001, 11.065], [-7.187, -4.984, 11.572], [-6.662, 4.922, 11.61], [-6.939, -0.004, 11.548], [-10.695, -5.003, 11.537], [-3.49, -0.038, 11.668], [-3.726, -4.912, 11.624], [-12.424, -5.041, 12.021], [-5.247, 0.068, 12.044], [-5.468, -5.041, 12.037], [-7.401, -3.474, 12.477], [-7.72, -8.572, 12.62], [-7.253, 1.486, 12.51], [-10.063, -1.479, 12.544], [-10.424, -6.538, 12.42], [-3.284, -1.455, 12.549], [-7.312, -0.977, 13.005], [-7.594, -5.904, 13.125], [-6.952, 3.944, 13.135], [-10.38, -4.112, 13.037], [-3.184, 1.065, 13.147], [-3.334, -4.037, 13.107], [-12.242, -2.46, 13.328], [-5.14, 2.431, 13.891], [-5.472, -2.994, 13.884], [-10.498, -2.567, 13.826], [-10.836, -7.336, 13.929], [-3.736, -3.113, 14.831], [-7.097, -2.424, 13.94], [-7.343, -7.453, 13.894], [-6.988, 2.342, 14.01], [-8.778, -2.854, 14.275], [-9.076, -7.54, 14.442], [-8.615, 2.685, 14.551], [-10.769, -2.147, 15.411], [-11.0, -5.961, 14.887], [-4.195, -1.487, 15.4], [-6.754, -7.775, 15.424], [-6.853, 1.129, 15.188], [-7.021, -1.717, 15.474], [-1.456, -0.979, 17.641], [-4.777, 1.513, 17.644], [-4.36, -1.38, 17.521], [-3.938, -4.302, 17.416], [-7.652, 1.092, 17.548], [-7.278, -1.813, 17.556], [-6.87, -4.726, 17.638], [-6.48, -7.65, 17.596], [-10.212, -2.227, 17.557], [-9.791, -5.148, 17.626], [-1.867, 1.931, 17.651], [-5.183, 4.423, 17.64], [-6.429, 2.776, 17.469], [-3.104, 0.277, 17.483], [-2.681, -2.637, 17.527], [-8.942, -0.563, 17.478], [-6.01, -0.147, 17.56], [-5.614, -3.067, 17.53], [-5.228, -5.96, 17.529], [-11.454, -3.91, 17.518], [-8.536, -3.486, 17.461], [-8.133, -6.387, 17.499], [-0.213, 0.673, 17.516], [-3.528, 3.171, 17.529], [-0.197, 0.685, 19.662], [-3.529, 3.183, 19.671], [-3.123, 0.249, 19.652], [-2.716, -2.669, 19.638], [-6.452, 2.754, 19.65], [-6.034, -0.166, 19.66], [-5.592, -3.063, 19.635], [-5.185, -5.97, 19.645], [-8.953, -0.554, 19.617], [-8.54, -3.457, 19.629], [-8.109, -6.394, 19.66], [-11.449, -3.879, 19.654], [-1.455, -0.988, 19.648], [-4.78, 1.51, 19.65], [-4.364, -1.402, 19.633], [-3.952, -4.311, 19.626], [-7.691, 1.093, 19.622], [-7.282, -1.817, 19.636], [-6.867, -4.721, 19.64], [-6.454, -7.634, 19.654], [-10.192, -2.225, 19.633], [-9.779, -5.137, 19.644], [-1.869, 1.928, 19.656], [-5.193, 4.427, 19.652], [-1.454, -0.982, 21.789], [-4.779, 1.515, 21.789], [-4.367, -1.399, 21.789], [-3.955, -4.312, 21.789], [-7.692, 1.098, 21.789], [-7.28, -1.815, 21.789], [-6.868, -4.728, 21.789], [-6.455, -7.641, 21.789], [-10.192, -2.231, 21.789], [-9.78, -5.144, 21.789], [-1.867, 1.931, 21.789], [-5.192, 4.428, 21.789], [-6.442, 2.763, 21.789], [-3.117, 0.266, 21.789], [-2.705, -2.647, 21.789], [-8.942, -0.566, 21.789], [-6.03, -0.15, 21.789], [-5.617, -3.063, 21.789], [-5.205, -5.977, 21.789], [-11.443, -3.896, 21.789], [-8.53, -3.48, 21.789], [-8.118, -6.393, 21.789], [-0.204, 0.682, 21.789], [-3.529, 3.179, 21.789], [-0.204, 0.682, 23.901], [-3.529, 3.179, 23.901], [-3.117, 0.266, 23.901], [-2.705, -2.647, 23.901], [-6.442, 2.763, 23.901], [-6.03, -0.15, 23.901], [-5.617, -3.063, 23.901], [-5.205, -5.977, 23.901], [-8.942, -0.566, 23.901], [-8.53, -3.48, 23.901], [-8.118, -6.393, 23.901], [-11.443, -3.896, 23.901], [-1.454, -0.982, 23.901], [-4.779, 1.515, 23.901], [-4.367, -1.399, 23.901], [-3.955, -4.312, 23.901], [-7.692, 1.098, 23.901], [-7.28, -1.815, 23.901], [-6.868, -4.728, 23.901], [-6.455, -7.641, 23.901], [-10.192, -2.231, 23.901], [-9.78, -5.144, 23.901], [-1.867, 1.931, 23.901], [-5.192, 4.428, 23.901]]}, "notes_on_the_results": {"warnings": ["The ceramic's top, from which the height is taken, is at its highest F, and 0.23 Å above the bare face's. Of the atoms in its outer 1 Å, 5 of 9 F have risen by 0.16 to 0.24 Å, 1 of 1 Al has risen by 0.94 Å and 1 of 9 F has sunk by 0.35 Å. The rest have kept their heights within 0.1 Å."]}, "run_times": ["search of a film's placings with PET-MAD (192 atoms): 175 s on 16 vCPUs (AMD EPYC).", "r²SCAN+rVV10 relaxation of a slab, 7 runs (96 to 192 atoms): 142 to 4,895 s each on 16 vCPUs (AMD EPYC, Intel Xeon).", "r²SCAN+rVV10 levels of a slab (192 atoms): 72 s on 16 vCPUs (AMD EPYC)."]}